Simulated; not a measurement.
{"formula": "BaCuAmO2(BO3)", "space_group": "P4bm", "property": "effective masses", "method": {"name": "r²SCAN without spin–orbit coupling or phonons, as the bare bands' conductivity masses, averaged over each edge's carriers at 300 K", "program": "The DFT code and BoltzTraP2 26.3.1"}, "notes": ["A carrier's mass is the harmonic mean over directions.", "The distance to the next band is the least at one k-point, among the states within 0.1 eV of the edge.", "The masses are averaged over magnetic domains.", "The moments are held in their order, which a real crystal may have lost at 300 K. Another order, even of nearly the same energy, can halve or double a heavy mass.", "Values are capped at 50 mₑ. A heavier mass is only rough, and the interpolation's noise can make it far too light.", "In reality an actinide's 5f bands are much changed by spin–orbit coupling and by correlation, which are left out, so the figures for any edge that is made of them are only a rough guide.", "The remaining notes are on the crystal's structure and ground state.", "Nearly all the compounds of Am from which the hull is built are copies of like elements' compounds, so a missing competing phase is likelier than usual.", "r²SCAN binds monovalent Cu in oxides too weakly against divalent Cu and the metal, by about 0.1 eV for each Cu atom in our test against measurement. So it makes Cu₂O unstable against CuO and Cu, though the real one is stable.", "A partly filled 5f shell has several states in r²SCAN, and a calculation can end in one that is up to 0.1 eV per atom above the lowest, with another gap and another ranking of the magnetic orders. In our tests against measurement, r²SCAN bound trivalent americium too weakly, by about 0.8 eV for each Am atom, and tetravalent by 0.4. So it can make americium divalent where it really isn't.", "The ground state's moments on americium are the spins alone, without the orbital moments that spin–orbit coupling brings. In trivalent americium, the usual kind, the orbital moment cancels the spin, so americium may really have no moment.", "r²SCAN puts the filled 5f levels of americium too high and the empty ones too low, so the real gap may be much wider than r²SCAN's, as it was by 1.5 to 2 eV in our tests of three dioxides.", "The ground state's two gaps alone don't show whether spin–orbit coupling has inverted the bands.", "With spin–orbit coupling a gap in r²SCAN is usually too narrow, unless the bands are inverted, so it needn't be nearer the real one than the gap without.", "r²SCAN can choose the wrong magnetic order, or give one to a crystal that really has none."], "caution": "Some of these results are doubtful; see the notes after them.", "structure": {"cell": {"a": 5.502, "c": 7.477}, "sites": [["Ba", "2a", 0, 0, 0], ["Cu", "2b", 0.5, 0, 0.2767], ["Am", "2a", 0, 0, 0.4934], ["B", "2b", 0.5, 0, 0.7599], ["O", "2b", 0.5, 0, 0.945], ["O", "4c", 0.1567, 0.6567, 0.6724], ["O", "4c", 0.251, 0.751, 0.2911]], "relaxed_in": "r²SCAN", "starting_structure": "a guess, made by putting other elements into another crystal's structure, with its cell estimated from like compounds, by learned potentials and a fit to DFT's volumes"}, "values": {"electron_mass_mₑ": 1.6, "electron_masses_by_direction_mₑ": {"in the ab plane": 1.1, "along c": "over 50"}, "electron_density_of_states_mass_mₑ": 3.4, "effective_density_of_conduction_states_at_300_K_per_cm3": 1.5e+20, "conduction_bottom_at": "M", "distance_to_the_next_conduction_band_of_its_spin_eV": 0.66, "hole_mass_mₑ": 21, "hole_masses_by_direction_mₑ": {"in the ab plane": 14, "along c": "over 50"}, "hole_density_of_states_mass_mₑ": 15, "effective_density_of_valence_states_at_300_K_per_cm3": 1.4e+21, "valence_top_at": "R", "distance_to_the_next_valence_band_of_its_spin_eV": 0.0}, "ground_state": {"method": "r²SCAN", "program": "dft", "energy_above_hull_meV_per_atom": 35, "magnetic_order": "antiferromagnetic", "kind_of_order_is_decided_in_this_method": false}, "notes_on_the_results": {"notes": ["Spin–orbit coupling, which is left out, takes much of r²SCAN's gap, so the real masses may be far from these, and even several times lighter.", "Electrons, whose edge lies at M: 1.09 mₑ in the ab plane and 440 along c, with a harmonic mean of 1.64. Their density-of-states mass, with all bands and valleys, is 3.36 mₑ. At the edge's own wavevector, the next band of its spin lies 0.76 eV higher. Among the states within 0.1 eV of the edge, that vertical distance falls to about 0.66 eV.", "Holes, whose edge lies at R: 14.2 mₑ in the ab plane and 340 along c, with a harmonic mean of 20.9. Their density-of-states mass, with all bands and valleys, is 14.8 mₑ. At the edge's own wavevector, the next band of its spin lies 0.10 eV lower. Among the states within 0.1 eV of the edge, that vertical distance falls to zero.", "The gap of these bands, 0.19 eV, is well under HSE06's, 2.41, so their edges may be other states than the real ones, or have other shapes.", "The remaining notes are on the crystal's structure and ground state.", "The magnetic order is undecided, since the states that were compared may fill their orbitals differently."], "on_the_method": {"known_error": "We have no test on magnets or on bands as narrow as its holes', whose masses depend strongly on the functional, and whose real carriers often hop as small polarons."}}, "run_times": {"this_property": ["r²SCAN single point with band energies, 5 runs (18 atoms, 200 k-points, spin-polarised): from 2.8 min (bands at 78 k-points) to 5.4 min (bands at 292 k-points) on 16 vCPUs (Intel Xeon), summing to 22 min.", "BoltzTraP2, band interpolation and Boltzmann transport (18 atoms, 8 bands, 587 irreducible k-points): 7 s on 4 vCPUs (Intel Xeon).", "Together these used 6.0 vCPU-hours."]}}